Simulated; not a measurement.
{"formula": "La2NiPt3Ga4", "space_group": "P-4m2", "property": "plasma frequency and Fermi velocity", "method": {"name": "r²SCAN", "program": "The DFT code and BoltzTraP2 26.3.1", "known_error": "In our tests on 28 metals, its plasma frequencies missed the measured ones by 13% in the median and were mostly too high, most of all in the magnets Fe and FeSn, at 1.7 and 2.6 times the measured."}, "notes": ["BoltzTraP2 interpolated the bands from 276 irreducible k-points. The sums over the Fermi surface are at 300 K, without spin–orbit coupling. The plasma frequency is Drude's, unscreened. All electrons are taken to have one mean free path λ, which isn't calculated. Correlations that make electrons heavier are left out."], "structure": {"cell": {"a": 4.349, "c": 10.108}, "sites": [["La", "2g", 0, 0.5, 0.2474], ["Ni", "1a", 0, 0, 0], ["Pt", "1b", 0.5, 0.5, 0], ["Pt", "2g", 0, 0.5, 0.6332], ["Ga", "1c", 0.5, 0.5, 0.5], ["Ga", "1d", 0, 0, 0.5], ["Ga", "2g", 0, 0.5, 0.8812]], "relaxed_in": "r²SCAN", "starting_structure": "a calculated one from the Alexandria database"}, "values": {"plasma_frequency_eV": 4.12, "rms_fermi_velocity_1e5_m_per_s": 4.26, "resistivity_times_mean_free_path_1e-16_ohm_m2": 13.2, "lowest_plasma_frequency_eV": 2.34, "highest_plasma_frequency_eV": 4.77, "resistivity_times_mean_free_path_along_best_axis_1e-16_ohm_m2": 9.93, "resistivity_times_mean_free_path_along_worst_axis_1e-16_ohm_m2": 39.1}, "ground_state": {"method": "r²SCAN", "program": "dft", "energy_above_hull_meV_per_atom": 12, "magnetic_order": "none"}, "notes_on_the_results": {"notes": ["The plasma frequency is 4.77 eV in the ab plane and 2.34 along c, with a root mean square of 4.12. On their own k-mesh, these sums have 0.69 states per eV and atom at the Fermi level.", "The resistivity times λ is 9.93 × 10⁻¹⁶ Ω m² in the ab plane and 39.1 along c, with a harmonic mean of 13.2."]}, "run_times": {"this_property": ["r²SCAN single point with band energies (10 atoms, 256 k-points, bands at 50 k-points): 28 s on 4 vCPUs (AMD EPYC).", "r²SCAN single point with band energies, 4 runs (10 atoms, 256 k-points): from 9 s (bands at 126 k-points) to 35 s (bands at 320 k-points) on 16 vCPUs (AMD EPYC), summing to 83 s.", "BoltzTraP2, band interpolation and Boltzmann transport, 3 runs (10 atoms, 9 bands): from 5 s (276 irreducible k-points) to 6 s (126 irreducible k-points) on 4 vCPUs (AMD EPYC), summing to 17 s.", "Together these used 25 vCPU-minutes."]}}